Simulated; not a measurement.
{"material": "amorphous Sn₀.₆Ta₀.₄O₂.₂ on 4H-SiC", "family": "amorphous insulators on GaN and silicon carbide", "design": {"channel": "4H-SiC", "host": "Sn", "guest": "Ta", "share": 0.4, "nitrogen": 0}, "what": "one periodic stack of amorphous Sn₀.₆Ta₀.₄O₂.₂ and 4H-SiC(0001), with two interfaces", "formula": "Sn18Ta12C120H24O78Si120", "method": "Quenched from the melt with the learned potential PET-MAD, and partly relaxed in r²SCAN with the channel's inner planes held. The barriers use this stack's line-up, HSE06 edges for the channel, and dielectric-dependent PBE0 edges for the vibrating glass. The channel is two mirrored halves, whose backs are capped with hydrogen and face each other across a gap.", "check_against_measurements": {"summary": "Barriers for holes were compared with 18 photoemission values from three groups, mostly of simple oxides on GaN. A change of insulator within one group's values was 0.63 eV off, against 1.03 eV for predicting no change, but among the metal oxides alone it was hardly better than predicting no change. Barriers for electrons failed the same check (1.6 eV off, no better than no change), and oxynitrides, the interface's own dipole and the other properties are unchecked.", "properties": {"barrier for holes": {"bar": "missed, with an error in a change of 0.63 eV, where 0.5 was allowed and predicting no change gives 1.03", "least_change_taken_as_resolved": "0.65 eV"}}, "failed": {"barrier for electrons": "an error in a change of 1.63 eV, against a bar of 0.50 and 1.60 for predicting no change"}}, "known_limit": "Against 12 measured cases on GaN and SiC, ten of this method's conduction edges were within about 0.8 eV, as often high as low. MgO's was about 3 eV too low, and that of an oxide of Al and Ti 1.5 eV too high. So a change in the barrier for electrons between insulators was no better than predicting none.", "caveats": ["By our own rule, a cell is partly crystallised if its cations' strongest Bragg peak is over half a perfect crystal's. Glassy ones have 0.15 to 0.4 of it, and some lie between.", "The hybrid's gaps of these glasses can miss those of real films by about 2 eV either way. Silica's is 9.9 eV against a measured 8.9 (Afanas'ev and Stesmans, 2000), and MgO's barriers on GaN are 2.3 eV for holes and 0.1 for electrons, against a measured 1.2 and 2.8 (Supardan and colleagues, 2019)."], "quench_ps": 13.8, "partly_crystallised": false, "strongest_bragg_peak_of_the_cations": 0.336, "barriers_ev": {"electrons": -0.593, "holes": 1.89}, "r2scan_gap_at_one_k_point_ev": 1.995, "largest_force_left_ev_angstrom": 0.388, "structure_from_learned_potential": {"lattice_angstrom": [[9.228, 5.328, 0.0], [-9.228, 5.328, 0.0], [0.0, 0.0, 44.343]], "sites_fractional": [["Si", 0.9995, 0.506, 0.6183], ["Si", 0.169, 0.8417, 0.6186], ["Si", 0.0021, 0.0041, 0.6186], ["Si", 0.1674, 0.337, 0.618], ["Si", 0.3312, 0.6673, 0.6191], ["Si", 0.337, 0.1727, 0.6184], ["Si", 0.5016, 0.504, 0.6167], ["Si", 0.6671, 0.8365, 0.6184], ["Si", 0.5033, 0.0011, 0.62], ["Si", 0.6702, 0.3418, 0.619], ["Si", 0.834, 0.6719, 0.6153], ["Si", 0.836, 0.1698, 0.6173], ["C", 0.1667, 0.6719, 0.6048], ["C", 0.3373, 0.0049, 0.6049], ["C", 0.1684, 0.1702, 0.6044], ["C", 0.3327, 0.5027, 0.6038], ["C", 0.4984, 0.8336, 0.6044], ["C", 0.5028, 0.3364, 0.6034], ["C", 0.6671, 0.671, 0.6029], ["C", 0.8358, 0.0028, 0.6037], ["C", 0.6683, 0.1713, 0.6052], ["C", 0.8349, 0.5036, 0.6032], ["C", 0.0029, 0.8397, 0.6035], ["C", 0.0017, 0.3394, 0.6039], ["Si", 0.1667, 0.6677, 0.5617], ["Si", 0.3343, 0.0008, 0.5619], ["Si", 0.1668, 0.1673, 0.5615], ["Si", 0.333, 0.5005, 0.5614], ["Si", 0.4994, 0.8331, 0.5618], ["Si", 0.5005, 0.3333, 0.5612], ["Si", 0.6664, 0.6676, 0.5609], ["Si", 0.8339, 0.0002, 0.5614], ["Si", 0.6665, 0.1674, 0.562], ["Si", 0.8334, 0.4998, 0.561], ["Si", 0.0008, 0.8349, 0.5611], ["Si", 0.0003, 0.3346, 0.5613], ["C", 0.1667, 0.5, 0.5472], ["C", 0.3333, 0.8333, 0.5472], ["C", 0.1667, 1.0, 0.5472], ["C", 0.3333, 0.3333, 0.5472], ["C", 0.5, 0.6667, 0.5472], ["C", 0.5, 0.1667, 0.5472], ["C", 0.6667, 0.5, 0.5472], ["C", 0.8333, 0.8333, 0.5472], ["C", 0.6667, 1.0, 0.5472], ["C", 0.8333, 0.3333, 0.5472], ["C", 0.0, 0.6667, 0.5472], ["C", 0.0, 0.1667, 0.5472], ["Si", 0.1667, 0.5, 0.5044], ["Si", 0.3333, 0.8333, 0.5044], ["Si", 0.1667, 1.0, 0.5044], ["Si", 0.3333, 0.3333, 0.5044], ["Si", 0.5, 0.6667, 0.5044], ["Si", 0.5, 0.1667, 0.5044], ["Si", 0.6667, 0.5, 0.5044], ["Si", 0.8333, 0.8333, 0.5044], ["Si", 0.6667, 1.0, 0.5044], ["Si", 0.8333, 0.3333, 0.5044], ["Si", 0.0, 0.6667, 0.5044], ["Si", 0.0, 0.1667, 0.5044], ["C", 0.1667, 0.6667, 0.4902], ["C", 0.3333, 0.0, 0.4902], ["C", 0.1667, 0.1667, 0.4902], ["C", 0.3333, 0.5, 0.4902], ["C", 0.5, 0.8333, 0.4902], ["C", 0.5, 0.3333, 0.4902], ["C", 0.6667, 0.6667, 0.4902], ["C", 0.8333, 0.0, 0.4902], ["C", 0.6667, 0.1667, 0.4902], ["C", 0.8333, 0.5, 0.4902], ["C", 0.0, 0.8333, 0.4902], ["C", 0.0, 0.3333, 0.4902], ["Si", 0.1667, 0.6667, 0.4477], ["Si", 0.3333, 0.0, 0.4477], ["Si", 0.1667, 0.1667, 0.4477], ["Si", 0.3333, 0.5, 0.4477], ["Si", 0.5, 0.8333, 0.4477], ["Si", 0.5, 0.3333, 0.4477], ["Si", 0.6667, 0.6667, 0.4477], ["Si", 0.8333, 0.0, 0.4477], ["Si", 0.6667, 0.1667, 0.4477], ["Si", 0.8333, 0.5, 0.4477], ["Si", 0.0, 0.8333, 0.4477], ["Si", 0.0, 0.3333, 0.4477], ["C", 1.0, 0.5, 0.4336], ["C", 0.1667, 0.8333, 0.4336], ["C", 0.0, 0.0, 0.4336], ["C", 0.1667, 0.3333, 0.4336], ["C", 0.3333, 0.6667, 0.4336], ["C", 0.3333, 0.1667, 0.4336], ["C", 0.5, 0.5, 0.4336], ["C", 0.6667, 0.8333, 0.4336], ["C", 0.5, 1.0, 0.4336], ["C", 0.6667, 0.3333, 0.4336], ["C", 0.8333, 0.6667, 0.4336], ["C", 0.8333, 0.1667, 0.4336], ["Si", 1.0, 0.5, 0.3909], ["Si", 0.1667, 0.8333, 0.3909], ["Si", 0.0, 0.0, 0.3909], ["Si", 0.1667, 0.3333, 0.3909], ["Si", 0.3333, 0.6667, 0.3909], ["Si", 0.3333, 0.1667, 0.3909], ["Si", 0.5, 0.5, 0.3909], ["Si", 0.6667, 0.8333, 0.3909], ["Si", 0.5, 1.0, 0.3909], ["Si", 0.6667, 0.3333, 0.3909], ["Si", 0.8333, 0.6667, 0.3909], ["Si", 0.8333, 0.1667, 0.3909], ["C", 0.1667, 0.6667, 0.3767], ["C", 0.3333, 0.0, 0.3767], ["C", 0.1667, 0.1667, 0.3767], ["C", 0.3333, 0.5, 0.3767], ["C", 0.5, 0.8333, 0.3767], ["C", 0.5, 0.3333, 0.3767], ["C", 0.6667, 0.6667, 0.3767], ["C", 0.8333, 0.0, 0.3767], ["C", 0.6667, 0.1667, 0.3767], ["C", 0.8333, 0.5, 0.3767], ["C", 0.0, 0.8333, 0.3767], ["C", 0.0, 0.3333, 0.3767], ["H", 0.1667, 0.6667, 0.3525], ["H", 0.3333, 0.0, 0.3525], ["H", 0.1667, 0.1667, 0.3525], ["H", 0.3333, 0.5, 0.3525], ["H", 0.5, 0.8333, 0.3525], ["H", 0.5, 0.3333, 0.3525], ["H", 0.6667, 0.6667, 0.3525], ["H", 0.8333, 0.0, 0.3525], ["H", 0.6667, 0.1667, 0.3525], ["H", 0.8333, 0.5, 0.3525], ["H", 0.0, 0.8333, 0.3525], ["H", 0.0, 0.3333, 0.3525], ["Si", 0.9991, 0.5015, 0.9999], ["Si", 0.1716, 0.8361, 0.9996], ["Si", 0.0016, 0.007, 0.9999], ["Si", 0.1663, 0.3365, 0.0008], ["Si", 0.3327, 0.6706, 0.9997], ["Si", 0.3317, 0.1695, 0.0002], ["Si", 0.498, 0.5051, 0.997], ["Si", 0.6686, 0.8422, 0.0002], ["Si", 0.5001, 0.0047, 0.0005], ["Si", 0.6618, 0.3365, 0.0022], ["Si", 0.839, 0.6753, 0.999], ["Si", 0.8323, 0.1727, 0.001], ["C", 0.1654, 0.6672, 0.0142], ["C", 0.3345, 0.0038, 0.0145], ["C", 0.1672, 0.1708, 0.0146], ["C", 0.3342, 0.5046, 0.0135], ["C", 0.499, 0.8369, 0.0141], ["C", 0.4971, 0.3391, 0.0141], ["C", 0.6672, 0.6711, 0.0121], ["C", 0.8345, 0.006, 0.0147], ["C", 0.665, 0.1702, 0.0152], ["C", 0.8329, 0.5037, 0.0138], ["C", 0.0047, 0.8396, 0.0136], ["C", 0.9995, 0.3365, 0.0146], ["Si", 0.1663, 0.6665, 0.0567], ["Si", 0.3334, 0.0005, 0.0568], ["Si", 0.1667, 0.1671, 0.0569], ["Si", 0.334, 0.5009, 0.0563], ["Si", 0.4996, 0.8338, 0.0567], ["Si", 0.4992, 0.3348, 0.0566], ["Si", 0.6664, 0.667, 0.0558], ["Si", 0.8337, 0.0011, 0.0569], ["Si", 0.6662, 0.1669, 0.0573], ["Si", 0.8335, 0.5009, 0.0566], ["Si", 0.001, 0.8344, 0.0563], ["Si", 0.9999, 0.3338, 0.0569], ["C", 0.1667, 0.5, 0.0709], ["C", 0.3333, 0.8333, 0.0709], ["C", 0.1667, 1.0, 0.0709], ["C", 0.3333, 0.3333, 0.0709], ["C", 0.5, 0.6667, 0.0709], ["C", 0.5, 0.1667, 0.0709], ["C", 0.6667, 0.5, 0.0709], ["C", 0.8333, 0.8333, 0.0709], ["C", 0.6667, 1.0, 0.0709], ["C", 0.8333, 0.3333, 0.0709], ["C", 0.0, 0.6667, 0.0709], ["C", 0.0, 0.1667, 0.0709], ["Si", 0.1667, 0.5, 0.1136], ["Si", 0.3333, 0.8333, 0.1136], ["Si", 0.1667, 1.0, 0.1136], ["Si", 0.3333, 0.3333, 0.1136], ["Si", 0.5, 0.6667, 0.1136], ["Si", 0.5, 0.1667, 0.1136], ["Si", 0.6667, 0.5, 0.1136], ["Si", 0.8333, 0.8333, 0.1136], ["Si", 0.6667, 1.0, 0.1136], ["Si", 0.8333, 0.3333, 0.1136], ["Si", 0.0, 0.6667, 0.1136], ["Si", 0.0, 0.1667, 0.1136], ["C", 0.1667, 0.6667, 0.1278], ["C", 0.3333, 0.0, 0.1278], ["C", 0.1667, 0.1667, 0.1278], ["C", 0.3333, 0.5, 0.1278], ["C", 0.5, 0.8333, 0.1278], ["C", 0.5, 0.3333, 0.1278], ["C", 0.6667, 0.6667, 0.1278], ["C", 0.8333, 0.0, 0.1278], ["C", 0.6667, 0.1667, 0.1278], ["C", 0.8333, 0.5, 0.1278], ["C", 0.0, 0.8333, 0.1278], ["C", 0.0, 0.3333, 0.1278], ["Si", 0.1667, 0.6667, 0.1704], ["Si", 0.3333, 0.0, 0.1704], ["Si", 0.1667, 0.1667, 0.1704], ["Si", 0.3333, 0.5, 0.1704], ["Si", 0.5, 0.8333, 0.1704], ["Si", 0.5, 0.3333, 0.1704], ["Si", 0.6667, 0.6667, 0.1704], ["Si", 0.8333, 0.0, 0.1704], ["Si", 0.6667, 0.1667, 0.1704], ["Si", 0.8333, 0.5, 0.1704], ["Si", 0.0, 0.8333, 0.1704], ["Si", 0.0, 0.3333, 0.1704], ["C", 1.0, 0.5, 0.1844], ["C", 0.1667, 0.8333, 0.1844], ["C", 0.0, 0.0, 0.1844], ["C", 0.1667, 0.3333, 0.1844], ["C", 0.3333, 0.6667, 0.1844], ["C", 0.3333, 0.1667, 0.1844], ["C", 0.5, 0.5, 0.1844], ["C", 0.6667, 0.8333, 0.1844], ["C", 0.5, 1.0, 0.1844], ["C", 0.6667, 0.3333, 0.1844], ["C", 0.8333, 0.6667, 0.1844], ["C", 0.8333, 0.1667, 0.1844], ["Si", 1.0, 0.5, 0.2271], ["Si", 0.1667, 0.8333, 0.2271], ["Si", 0.0, 0.0, 0.2271], ["Si", 0.1667, 0.3333, 0.2271], ["Si", 0.3333, 0.6667, 0.2271], ["Si", 0.3333, 0.1667, 0.2271], ["Si", 0.5, 0.5, 0.2271], ["Si", 0.6667, 0.8333, 0.2271], ["Si", 0.5, 1.0, 0.2271], ["Si", 0.6667, 0.3333, 0.2271], ["Si", 0.8333, 0.6667, 0.2271], ["Si", 0.8333, 0.1667, 0.2271], ["C", 0.1667, 0.6667, 0.2413], ["C", 0.3333, 0.0, 0.2413], ["C", 0.1667, 0.1667, 0.2413], ["C", 0.3333, 0.5, 0.2413], ["C", 0.5, 0.8333, 0.2413], ["C", 0.5, 0.3333, 0.2413], ["C", 0.6667, 0.6667, 0.2413], ["C", 0.8333, 0.0, 0.2413], ["C", 0.6667, 0.1667, 0.2413], ["C", 0.8333, 0.5, 0.2413], ["C", 0.0, 0.8333, 0.2413], ["C", 0.0, 0.3333, 0.2413], ["H", 0.1667, 0.6667, 0.2655], ["H", 0.3333, 0.0, 0.2655], ["H", 0.1667, 0.1667, 0.2655], ["H", 0.3333, 0.5, 0.2655], ["H", 0.5, 0.8333, 0.2655], ["H", 0.5, 0.3333, 0.2655], ["H", 0.6667, 0.6667, 0.2655], ["H", 0.8333, 0.0, 0.2655], ["H", 0.6667, 0.1667, 0.2655], ["H", 0.8333, 0.5, 0.2655], ["H", 0.0, 0.8333, 0.2655], ["H", 0.0, 0.3333, 0.2655], ["O", 0.1805, 0.31, 0.9067], ["O", 0.3126, 0.8137, 0.8749], ["O", 0.1084, 0.7368, 0.9104], ["Sn", 0.6145, 0.5308, 0.9098], ["Ta", 0.1144, 0.1279, 0.7586], ["Ta", 0.9648, 0.1456, 0.6849], ["O", 0.8008, 0.0217, 0.7052], ["O", 0.5506, 0.0257, 0.7183], ["Sn", 0.6166, 0.9629, 0.8063], ["Sn", 0.9542, 0.1406, 0.8266], ["Ta", 0.4878, 0.347, 0.6809], ["O", 0.7531, 0.7513, 0.91], ["O", 0.3305, 0.6716, 0.9624], ["O", 0.4853, 0.3233, 0.9087], ["O", 0.4207, 0.8504, 0.8212], ["O", 0.398, 0.4144, 0.7079], ["O", 0.0835, 0.9666, 0.9103], ["O", 0.3152, 0.6553, 0.6561], ["O", 0.811, 0.9732, 0.8013], ["Ta", 0.0399, 0.5383, 0.7523], ["Sn", 0.255, 0.451, 0.8034], ["O", 0.9424, 0.5149, 0.7145], ["O", 0.8378, 0.6711, 0.6515], ["Sn", 0.7193, 0.2904, 0.7956], ["Sn", 0.6198, 0.4791, 0.8263], ["Sn", 0.5972, 0.9199, 0.6865], ["O", 0.9946, 0.513, 0.6565], ["O", 0.4847, 0.507, 0.9595], ["O", 0.3948, 0.5223, 0.7664], ["O", 0.7425, 0.7126, 0.8166], ["O", 0.9311, 0.0128, 0.8598], ["O", 0.5756, 0.2968, 0.7623], ["Ta", 0.7684, 0.7916, 0.7766], ["Ta", 0.6782, 0.0047, 0.9344], ["Sn", 0.472, 0.1698, 0.9344], ["O", 0.8494, 0.1659, 0.6537], ["O", 0.1418, 0.815, 0.8319], ["O", 0.6022, 0.094, 0.7757], ["Ta", 0.8463, 0.5611, 0.6843], ["Sn", 0.7893, 0.8019, 0.8619], ["O", 0.505, 0.0106, 0.9629], ["O", 0.8195, 0.1834, 0.964], ["O", 0.8502, 0.6823, 0.9629], ["O", 0.1687, 0.8627, 0.6554], ["O", 0.1256, 0.1145, 0.8038], ["O", 0.3653, 0.8562, 0.757], ["O", 0.6113, 0.8263, 0.8585], ["O", 0.2575, 0.6165, 0.9087], ["O", 0.6802, 0.6113, 0.7583], ["Ta", 0.17, 0.8818, 0.8718], ["O", 0.9968, 0.0117, 0.9637], ["O", 0.7934, 0.4892, 0.8102], ["O", 0.4789, 0.2156, 0.7098], ["O", 0.6537, 0.5723, 0.8652], ["O", 0.3445, 0.1861, 0.6555], ["O", 0.9552, 0.7672, 0.8726], ["Sn", 0.4979, 0.4221, 0.747], ["O", 0.3186, 0.0236, 0.7858], ["O", 0.9955, 0.4955, 0.9625], ["O", 0.5468, 0.2565, 0.8269], ["O", 0.3292, 0.1674, 0.9637], ["O", 0.9014, 0.3738, 0.7704], ["O", 0.6742, 0.8741, 0.9641], ["O", 0.343, 0.5815, 0.8409], ["Sn", 0.8201, 0.37, 0.9389], ["O", 0.6721, 0.8416, 0.6545], ["O", 0.4989, 0.4939, 0.6527], ["O", 0.6785, 0.3703, 0.6563], ["Ta", 0.2955, 0.7993, 0.929], ["O", 0.648, 0.3304, 0.9649], ["O", 0.3428, 0.9887, 0.9132], ["O", 0.6706, 0.1853, 0.9184], ["O", 0.5994, 0.8139, 0.7718], ["O", 0.9628, 0.7617, 0.7012], ["Sn", 0.2445, 0.8096, 0.7954], ["O", 0.4594, 0.5822, 0.9011], ["O", 0.0275, 0.3199, 0.7048], ["O", 0.5102, 0.9961, 0.6563], ["O", 0.5123, 0.7356, 0.7083], ["O", 0.1005, 0.2867, 0.7662], ["O", 0.0881, 0.0903, 0.7108], ["O", 0.1544, 0.3341, 0.6552], ["Sn", 0.3021, 0.4824, 0.9333], ["O", 0.0151, 0.0145, 0.6565], ["O", 0.9491, 0.9226, 0.7593], ["O", 0.1627, 0.3348, 0.9641], ["Sn", 0.3301, 0.1588, 0.8184], ["O", 0.0545, 0.7024, 0.7687], ["O", 0.2115, 0.5889, 0.7234], ["Sn", 0.9391, 0.7572, 0.9225], ["Sn", 0.4097, 0.7015, 0.7459], ["O", 0.8065, 0.5208, 0.9148], ["O", 0.2126, 0.5982, 0.7833], ["Sn", 0.0587, 0.1257, 0.9256], ["O", 0.6737, 0.4976, 0.7037], ["O", 0.4006, 0.3794, 0.8141], ["O", 0.7663, 0.1635, 0.8248], ["O", 0.8487, 0.0584, 0.9149], ["O", 0.3125, 0.214, 0.7541], ["O", 0.1944, 0.8288, 0.9636], ["O", 0.2637, 0.0769, 0.8589], ["Sn", 0.1618, 0.5004, 0.6818], ["Ta", 0.4507, 0.0795, 0.7435], ["O", 0.5091, 0.8645, 0.9145], ["Ta", 0.119, 0.9366, 0.6903], ["Ta", 0.415, 0.7081, 0.8721], ["O", 0.2539, 0.9666, 0.7188], ["O", 0.0884, 0.3448, 0.8301]]}, "structure_after_r2scan": {"lattice_angstrom": [[9.228, 5.328, 0.0], [-9.228, 5.328, 0.0], [0.0, 0.0, 44.343]], "sites_fractional": [["Si", 0.9991, 0.5, 0.6179], ["Si", 0.1683, 0.8358, 0.6177], ["Si", 0.0011, 0.9983, 0.6182], ["Si", 0.1671, 0.331, 0.6174], ["Si", 0.33, 0.6618, 0.619], ["Si", 0.3369, 0.1675, 0.618], ["Si", 0.5005, 0.4986, 0.6167], ["Si", 0.6658, 0.8309, 0.618], ["Si", 0.5018, 0.9953, 0.6196], ["Si", 0.669, 0.3354, 0.6184], ["Si", 0.8335, 0.6664, 0.6157], ["Si", 0.8356, 0.1646, 0.6172], ["C", 0.1661, 0.6669, 0.6046], ["C", 0.3367, 0.0004, 0.6046], ["C", 0.1678, 0.1648, 0.6043], ["C", 0.3326, 0.4983, 0.6037], ["C", 0.4975, 0.8288, 0.6043], ["C", 0.5021, 0.3322, 0.6032], ["C", 0.6666, 0.6659, 0.6032], ["C", 0.8346, 0.9979, 0.6036], ["C", 0.6676, 0.1662, 0.6053], ["C", 0.8343, 0.4988, 0.6032], ["C", 0.0015, 0.8341, 0.6034], ["C", 0.0011, 0.3342, 0.6039], ["Si", 0.1666, 0.6668, 0.5616], ["Si", 0.3344, 0.0002, 0.5617], ["Si", 0.1668, 0.1663, 0.5614], ["Si", 0.3332, 0.4999, 0.5613], ["Si", 0.499, 0.8321, 0.5617], ["Si", 0.5005, 0.3327, 0.5611], ["Si", 0.6663, 0.6667, 0.561], ["Si", 0.8337, 0.9993, 0.5613], ["Si", 0.6664, 0.1665, 0.5619], ["Si", 0.8334, 0.4992, 0.5609], ["Si", 0.0004, 0.834, 0.561], ["Si", 0.0001, 0.3338, 0.5612], ["C", 0.1667, 0.5, 0.5472], ["C", 0.3333, 0.8333, 0.5472], ["C", 0.1667, 1.0, 0.5472], ["C", 0.3333, 0.3333, 0.5472], ["C", 0.5, 0.6667, 0.5472], ["C", 0.5, 0.1667, 0.5472], ["C", 0.6667, 0.5, 0.5472], ["C", 0.8333, 0.8333, 0.5472], ["C", 0.6667, 1.0, 0.5472], ["C", 0.8333, 0.3333, 0.5472], ["C", 0.0, 0.6667, 0.5472], ["C", 0.0, 0.1667, 0.5472], ["Si", 0.1667, 0.5, 0.5044], ["Si", 0.3333, 0.8333, 0.5044], ["Si", 0.1667, 1.0, 0.5044], ["Si", 0.3333, 0.3333, 0.5044], ["Si", 0.5, 0.6667, 0.5044], ["Si", 0.5, 0.1667, 0.5044], ["Si", 0.6667, 0.5, 0.5044], ["Si", 0.8333, 0.8333, 0.5044], ["Si", 0.6667, 1.0, 0.5044], ["Si", 0.8333, 0.3333, 0.5044], ["Si", 0.0, 0.6667, 0.5044], ["Si", 0.0, 0.1667, 0.5044], ["C", 0.1667, 0.6667, 0.4902], ["C", 0.3333, 0.0, 0.4902], ["C", 0.1667, 0.1667, 0.4902], ["C", 0.3333, 0.5, 0.4902], ["C", 0.5, 0.8333, 0.4902], ["C", 0.5, 0.3333, 0.4902], ["C", 0.6667, 0.6667, 0.4902], ["C", 0.8333, 0.0, 0.4902], ["C", 0.6667, 0.1667, 0.4902], ["C", 0.8333, 0.5, 0.4902], ["C", 0.0, 0.8333, 0.4902], ["C", 0.0, 0.3333, 0.4902], ["Si", 0.1667, 0.6667, 0.4477], ["Si", 0.3333, 0.0, 0.4477], ["Si", 0.1667, 0.1667, 0.4477], ["Si", 0.3333, 0.5, 0.4477], ["Si", 0.5, 0.8333, 0.4477], ["Si", 0.5, 0.3333, 0.4477], ["Si", 0.6667, 0.6667, 0.4477], ["Si", 0.8333, 0.0, 0.4477], ["Si", 0.6667, 0.1667, 0.4477], ["Si", 0.8333, 0.5, 0.4477], ["Si", 0.0, 0.8333, 0.4477], ["Si", 0.0, 0.3333, 0.4477], ["C", 1.0, 0.5, 0.4336], ["C", 0.1667, 0.8333, 0.4336], ["C", 0.0, 0.0, 0.4336], ["C", 0.1667, 0.3333, 0.4336], ["C", 0.3333, 0.6667, 0.4336], ["C", 0.3333, 0.1667, 0.4336], ["C", 0.5, 0.5, 0.4336], ["C", 0.6667, 0.8333, 0.4336], ["C", 0.5, 1.0, 0.4336], ["C", 0.6667, 0.3333, 0.4336], ["C", 0.8333, 0.6667, 0.4336], ["C", 0.8333, 0.1667, 0.4336], ["Si", 1.0, 0.5, 0.3909], ["Si", 0.1667, 0.8333, 0.3909], ["Si", 0.0, 0.0, 0.3909], ["Si", 0.1667, 0.3333, 0.3909], ["Si", 0.3333, 0.6667, 0.3909], ["Si", 0.3333, 0.1667, 0.3909], ["Si", 0.5, 0.5, 0.3909], ["Si", 0.6667, 0.8333, 0.3909], ["Si", 0.5, 1.0, 0.3909], ["Si", 0.6667, 0.3333, 0.3909], ["Si", 0.8333, 0.6667, 0.3909], ["Si", 0.8333, 0.1667, 0.3909], ["C", 0.1667, 0.6667, 0.3767], ["C", 0.3333, 0.0, 0.3767], ["C", 0.1667, 0.1667, 0.3767], ["C", 0.3333, 0.5, 0.3767], ["C", 0.5, 0.8333, 0.3767], ["C", 0.5, 0.3333, 0.3767], ["C", 0.6667, 0.6667, 0.3767], ["C", 0.8333, 0.0, 0.3767], ["C", 0.6667, 0.1667, 0.3767], ["C", 0.8333, 0.5, 0.3767], ["C", 0.0, 0.8333, 0.3767], ["C", 0.0, 0.3333, 0.3767], ["H", 0.1667, 0.6667, 0.3525], ["H", 0.3333, 0.0, 0.3525], ["H", 0.1667, 0.1667, 0.3525], ["H", 0.3333, 0.5, 0.3525], ["H", 0.5, 0.8333, 0.3525], ["H", 0.5, 0.3333, 0.3525], ["H", 0.6667, 0.6667, 0.3525], ["H", 0.8333, 0.0, 0.3525], ["H", 0.6667, 0.1667, 0.3525], ["H", 0.8333, 0.5, 0.3525], ["H", 0.0, 0.8333, 0.3525], ["H", 0.0, 0.3333, 0.3525], ["Si", 0.9976, 0.498, 0.0001], ["Si", 0.1697, 0.8319, 0.9998], ["Si", 0.0005, 0.003, 0.9999], ["Si", 0.1643, 0.3333, 0.0011], ["Si", 0.3317, 0.6668, 0.0001], ["Si", 0.3297, 0.1653, 0.0002], ["Si", 0.4974, 0.5005, 0.9975], ["Si", 0.6675, 0.8381, 0.0005], ["Si", 0.499, 0.0003, 0.0008], ["Si", 0.6604, 0.3324, 0.0023], ["Si", 0.8367, 0.6709, 0.9992], ["Si", 0.8313, 0.1685, 0.0011], ["C", 0.1645, 0.664, 0.0142], ["C", 0.3332, 0.0002, 0.0143], ["C", 0.1658, 0.1676, 0.0145], ["C", 0.3335, 0.5012, 0.0136], ["C", 0.4983, 0.8334, 0.0142], ["C", 0.4958, 0.3349, 0.014], ["C", 0.6659, 0.6677, 0.0122], ["C", 0.8337, 0.0024, 0.0145], ["C", 0.6643, 0.1668, 0.0151], ["C", 0.8313, 0.5004, 0.0138], ["C", 0.0031, 0.8358, 0.0134], ["C", 0.9979, 0.3332, 0.0147], ["Si", 0.166, 0.6658, 0.0567], ["Si", 0.3332, 0.9999, 0.0568], ["Si", 0.1665, 0.1665, 0.0568], ["Si", 0.3338, 0.5003, 0.0564], ["Si", 0.4994, 0.8332, 0.0568], ["Si", 0.4988, 0.334, 0.0567], ["Si", 0.6661, 0.6664, 0.0559], ["Si", 0.8336, 0.0006, 0.0569], ["Si", 0.666, 0.1663, 0.0573], ["Si", 0.8332, 0.5002, 0.0566], ["Si", 0.0009, 0.8339, 0.0563], ["Si", 0.9995, 0.3332, 0.057], ["C", 0.1667, 0.5, 0.0709], ["C", 0.3333, 0.8333, 0.0709], ["C", 0.1667, 1.0, 0.0709], ["C", 0.3333, 0.3333, 0.0709], ["C", 0.5, 0.6667, 0.0709], ["C", 0.5, 0.1667, 0.0709], ["C", 0.6667, 0.5, 0.0709], ["C", 0.8333, 0.8333, 0.0709], ["C", 0.6667, 1.0, 0.0709], ["C", 0.8333, 0.3333, 0.0709], ["C", 0.0, 0.6667, 0.0709], ["C", 0.0, 0.1667, 0.0709], ["Si", 0.1667, 0.5, 0.1136], ["Si", 0.3333, 0.8333, 0.1136], ["Si", 0.1667, 1.0, 0.1136], ["Si", 0.3333, 0.3333, 0.1136], ["Si", 0.5, 0.6667, 0.1136], ["Si", 0.5, 0.1667, 0.1136], ["Si", 0.6667, 0.5, 0.1136], ["Si", 0.8333, 0.8333, 0.1136], ["Si", 0.6667, 1.0, 0.1136], ["Si", 0.8333, 0.3333, 0.1136], ["Si", 0.0, 0.6667, 0.1136], ["Si", 0.0, 0.1667, 0.1136], ["C", 0.1667, 0.6667, 0.1278], ["C", 0.3333, 0.0, 0.1278], ["C", 0.1667, 0.1667, 0.1278], ["C", 0.3333, 0.5, 0.1278], ["C", 0.5, 0.8333, 0.1278], ["C", 0.5, 0.3333, 0.1278], ["C", 0.6667, 0.6667, 0.1278], ["C", 0.8333, 0.0, 0.1278], ["C", 0.6667, 0.1667, 0.1278], ["C", 0.8333, 0.5, 0.1278], ["C", 0.0, 0.8333, 0.1278], ["C", 0.0, 0.3333, 0.1278], ["Si", 0.1667, 0.6667, 0.1704], ["Si", 0.3333, 0.0, 0.1704], ["Si", 0.1667, 0.1667, 0.1704], ["Si", 0.3333, 0.5, 0.1704], ["Si", 0.5, 0.8333, 0.1704], ["Si", 0.5, 0.3333, 0.1704], ["Si", 0.6667, 0.6667, 0.1704], ["Si", 0.8333, 0.0, 0.1704], ["Si", 0.6667, 0.1667, 0.1704], ["Si", 0.8333, 0.5, 0.1704], ["Si", 0.0, 0.8333, 0.1704], ["Si", 0.0, 0.3333, 0.1704], ["C", 1.0, 0.5, 0.1844], ["C", 0.1667, 0.8333, 0.1844], ["C", 0.0, 0.0, 0.1844], ["C", 0.1667, 0.3333, 0.1844], ["C", 0.3333, 0.6667, 0.1844], ["C", 0.3333, 0.1667, 0.1844], ["C", 0.5, 0.5, 0.1844], ["C", 0.6667, 0.8333, 0.1844], ["C", 0.5, 1.0, 0.1844], ["C", 0.6667, 0.3333, 0.1844], ["C", 0.8333, 0.6667, 0.1844], ["C", 0.8333, 0.1667, 0.1844], ["Si", 1.0, 0.5, 0.2271], ["Si", 0.1667, 0.8333, 0.2271], ["Si", 0.0, 0.0, 0.2271], ["Si", 0.1667, 0.3333, 0.2271], ["Si", 0.3333, 0.6667, 0.2271], ["Si", 0.3333, 0.1667, 0.2271], ["Si", 0.5, 0.5, 0.2271], ["Si", 0.6667, 0.8333, 0.2271], ["Si", 0.5, 1.0, 0.2271], ["Si", 0.6667, 0.3333, 0.2271], ["Si", 0.8333, 0.6667, 0.2271], ["Si", 0.8333, 0.1667, 0.2271], ["C", 0.1667, 0.6667, 0.2413], ["C", 0.3333, 0.0, 0.2413], ["C", 0.1667, 0.1667, 0.2413], ["C", 0.3333, 0.5, 0.2413], ["C", 0.5, 0.8333, 0.2413], ["C", 0.5, 0.3333, 0.2413], ["C", 0.6667, 0.6667, 0.2413], ["C", 0.8333, 0.0, 0.2413], ["C", 0.6667, 0.1667, 0.2413], ["C", 0.8333, 0.5, 0.2413], ["C", 0.0, 0.8333, 0.2413], ["C", 0.0, 0.3333, 0.2413], ["H", 0.1667, 0.6667, 0.2655], ["H", 0.3333, 0.0, 0.2655], ["H", 0.1667, 0.1667, 0.2655], ["H", 0.3333, 0.5, 0.2655], ["H", 0.5, 0.8333, 0.2655], ["H", 0.5, 0.3333, 0.2655], ["H", 0.6667, 0.6667, 0.2655], ["H", 0.8333, 0.0, 0.2655], ["H", 0.6667, 0.1667, 0.2655], ["H", 0.8333, 0.5, 0.2655], ["H", 0.0, 0.8333, 0.2655], ["H", 0.0, 0.3333, 0.2655], ["O", 0.1835, 0.2934, 0.9075], ["O", 0.3071, 0.7965, 0.8753], ["O", 0.1028, 0.7191, 0.9105], ["Sn", 0.6064, 0.5131, 0.9127], ["Ta", 0.0729, 0.0568, 0.7584], ["Ta", 0.9505, 0.1219, 0.6853], ["O", 0.7839, 0.0029, 0.7049], ["O", 0.5373, 0.0073, 0.7166], ["Sn", 0.6009, 0.9197, 0.806], ["Sn", 0.9417, 0.0999, 0.8211], ["Ta", 0.4814, 0.3403, 0.6814], ["O", 0.7467, 0.7329, 0.9096], ["O", 0.3301, 0.6656, 0.9626], ["O", 0.4808, 0.3058, 0.9088], ["O", 0.4043, 0.8133, 0.8206], ["O", 0.3811, 0.3974, 0.7077], ["O", 0.0716, 0.9433, 0.9093], ["O", 0.3107, 0.6454, 0.6562], ["O", 0.7863, 0.9155, 0.8012], ["Ta", 0.0216, 0.5051, 0.7514], ["Sn", 0.2588, 0.4377, 0.807], ["O", 0.9191, 0.481, 0.7148], ["O", 0.8381, 0.6615, 0.6519], ["Sn", 0.7023, 0.2475, 0.7952], ["Sn", 0.6082, 0.4322, 0.8305], ["Sn", 0.5818, 0.8963, 0.6857], ["O", 0.9934, 0.4998, 0.6565], ["O", 0.4839, 0.4975, 0.9595], ["O", 0.3582, 0.4739, 0.7657], ["O", 0.7237, 0.6604, 0.8177], ["O", 0.9138, 0.9816, 0.8572], ["O", 0.5472, 0.2509, 0.7653], ["Ta", 0.7397, 0.732, 0.7778], ["Ta", 0.6753, 0.9929, 0.9338], ["Sn", 0.4682, 0.1554, 0.9353], ["O", 0.8504, 0.1581, 0.6537], ["O", 0.13, 0.7801, 0.8315], ["O", 0.5873, 0.051, 0.7751], ["Ta", 0.8362, 0.5376, 0.6832], ["Sn", 0.7772, 0.7709, 0.8614], ["O", 0.5031, 0.0019, 0.9629], ["O", 0.8179, 0.1749, 0.9636], ["O", 0.8433, 0.6748, 0.963], ["O", 0.1671, 0.8509, 0.6547], ["O", 0.1076, 0.0654, 0.8041], ["O", 0.3502, 0.822, 0.7557], ["O", 0.5993, 0.7955, 0.8569], ["O", 0.2513, 0.6007, 0.9097], ["O", 0.6435, 0.5519, 0.7595], ["Ta", 0.1565, 0.853, 0.8706], ["O", 0.9963, 0.0049, 0.9635], ["O", 0.7786, 0.4403, 0.8131], ["O", 0.4649, 0.2079, 0.7131], ["O", 0.6407, 0.5399, 0.8674], ["O", 0.3475, 0.1795, 0.6553], ["O", 0.9432, 0.7378, 0.8721], ["Sn", 0.4599, 0.3679, 0.7475], ["O", 0.3004, 0.9877, 0.7848], ["O", 0.9916, 0.4898, 0.9626], ["O", 0.5273, 0.2106, 0.8278], ["O", 0.3253, 0.1595, 0.9635], ["O", 0.884, 0.3407, 0.7696], ["O", 0.6722, 0.8662, 0.964], ["O", 0.3253, 0.5513, 0.8447], ["Sn", 0.817, 0.3549, 0.9399], ["O", 0.6682, 0.8305, 0.6542], ["O", 0.4958, 0.4844, 0.653], ["O", 0.6765, 0.3587, 0.656], ["Ta", 0.2897, 0.7872, 0.9298], ["O", 0.6453, 0.3218, 0.9649], ["O", 0.3394, 0.9745, 0.9138], ["O", 0.6665, 0.172, 0.9185], ["O", 0.5699, 0.7573, 0.7735], ["O", 0.9632, 0.736, 0.7013], ["Sn", 0.2296, 0.7745, 0.7945], ["O", 0.4543, 0.5671, 0.9023], ["O", 0.0262, 0.2991, 0.7049], ["O", 0.5066, 0.9855, 0.6561], ["O", 0.5003, 0.7146, 0.7082], ["O", 0.9843, 0.1549, 0.7669], ["O", 0.0619, 0.0497, 0.7116], ["O", 0.1574, 0.3233, 0.6547], ["Sn", 0.2973, 0.4694, 0.9344], ["O", 0.0106, 0.0018, 0.6564], ["O", 0.9212, 0.8503, 0.7597], ["O", 0.1576, 0.332, 0.9644], ["Sn", 0.3144, 0.1257, 0.8171], ["O", 0.0374, 0.6674, 0.7687], ["O", 0.1957, 0.5615, 0.7228], ["Sn", 0.9311, 0.736, 0.9225], ["Sn", 0.3914, 0.6631, 0.7453], ["O", 0.8005, 0.5047, 0.916], ["O", 0.1963, 0.5648, 0.784], ["Sn", 0.0551, 0.1066, 0.9246], ["O", 0.6661, 0.4876, 0.7023], ["O", 0.3933, 0.3507, 0.8157], ["O", 0.7551, 0.122, 0.8227], ["O", 0.846, 0.0452, 0.9142], ["O", 0.275, 0.1845, 0.7563], ["O", 0.19, 0.8211, 0.9635], ["O", 0.249, 0.0465, 0.858], ["Sn", 0.1592, 0.4807, 0.6805], ["Ta", 0.4356, 0.0474, 0.7434], ["O", 0.5059, 0.8501, 0.914], ["Ta", 0.1093, 0.9129, 0.6894], ["Ta", 0.4081, 0.6904, 0.8738], ["O", 0.246, 0.9467, 0.7183], ["O", 0.0762, 0.3052, 0.8257]]}, "definitions": "The barrier for holes is the channel's valence edge less the insulator's, and that for electrons is the insulator's conduction edge less the channel's. By our own rule, the glass's valence edge passes over one filled level for every 20 anions, which in oxides usually puts it 0.2 to 0.7 eV under the highest, and with nitrogen can put it further. Its conduction edge passes over up to as many empty levels that are spread over fewer than ten atoms.", "run_times": ["r²SCAN and HSE06 on the channel's crystal (8 atoms): 8 s on 16 vCPUs (Intel Xeon).", "melt, quench and vibrations of the glass with PET-MAD, 6 runs (112 atoms): 1,865 to 2,452 s each on 4 vCPUs (AMD EPYC).", "r²SCAN relaxation of the glass in the DFT code, 6 runs (112 atoms): 153 to 952 s each on 16 vCPUs (AMD EPYC, Intel Xeon).", "levels of the glass in the DFT code, once with HSE06 and twice with dielectric-dependent PBE0, 6 runs (112 atoms): 381 to 1,181 s each on 16 vCPUs (AMD EPYC, Intel Xeon).", "melt and quench of the insulator on the channel with PET-MAD, 10 runs (276 atoms): 595 to 3,825 s each on 16 vCPUs (AMD EPYC, Intel Xeon).", "r²SCAN relaxation of the stack in the DFT code, 10 runs (372 atoms): 335 to 848 s each on 16 vCPUs (Intel Xeon)."]}